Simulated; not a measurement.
{"property": "core-level binding energies and their shifts (XPS)", "surface": "bare CoSi₂(111), ending in a Si–Co–Si trilayer", "species": "SiH2I2 (diiodosilane), after a reaction on the surface. It is split into SiH2 (bonded to the surface's Co and Si) and 2 × I (bonded to the surface's Co and Si). Within the adsorbate 2 I–Si bonds opened.", "structure_from": "r²SCAN+rVV10 in our DFT code relaxed it, after a search with a learned potential. That search was for the whole adsorbate and met this product on the way, so other products may lie lower, and the barrier to it wasn't calculated. In that functional it lies at -2.81 eV from the clean slab and the free adsorbate.", "series": ["Core levels of the products of the adsorption of the disubstituted silanes, SiH2X2, on bare CoSi₂(111), ending in a Si–Co–Si trilayer, changing the group X", "Core levels of the products of the adsorption of SiH2I2 on bare silicides and aluminides, changing the compound"], "slab": "The slab was cut from the bulk crystal, with 3 Si–Co–Si trilayers. The lowest is held at the bulk's places. Here its cell has 55 Si, 27 Co, 2 H and 2 I in all, on 1.10 nm², which makes 0.91 of the added species per nm².", "definition": "A binding energy is the energy that takes one electron out of that atom's core shell, with the other electrons relaxed and the nuclei held, as in the main line of an X-ray photoelectron spectrum (XPS). It counts from the Fermi level. For a shift from a gas, the clean face's work function is added. A shift is this line less the other, so that a positive one is a higher binding energy. Its initial-state part is the change in the depth of the shell's Kohn–Sham level without a hole, and its final-state part is the rest, which is negative where the hole is better screened. Satellites, multiplets and vibrations are left out.", "method": "Plane-wave PAW DFT in VASP 6.6.1, in r²SCAN, RPBE and PBEsol, all on that one structure, with a cutoff of 450 eV, real-space projectors, Gaussian smearing of 0.15 eV, a shifted 3×3 mesh, and the Coulomb kernel cut off across the vacuum. The PAW files are Si_GW, Co, H and I. Each energy is the difference of two self-consistent total energies, with and without the hole (ΔSCF). The hole is spherical and has no spin, and the rest of the core is frozen. The runs have no spin. The electron goes to the Fermi level. Our own classical correction, for a charge and its mirror image with the calculated dipole, takes out the repulsion of the hole's periodic images. Charges are Bader's, from critic2, and count the hole's own. They're only a rough guide to a shift, since a hole makes its atom's basin swell, and the border between two atoms of one element moves easily. So a species' gain of Bader electrons overstates what the hole draws from the slab, most of all where its atom is bonded to the surface. A bond here is a distance within about 0.4 Å of the sum of two covalent radii. For H that is 0.3 Å, so a line's fragment may be named without an H that bridges to the surface.", "scale": "The calculation gives only differences, so each functional is made to match one measured line of each element, which no shift depends on: Si 2p3/2 at 107.1 eV in SiH4 gas (our estimate from the 107.3 eV that Ozaki et al., 2016 give for Si 2p, which we take for the doublet's centre); I 3d5/2 at 627.56 eV in HI gas (as given by Beach, 1985); Co 2p3/2 at 778.06 eV from the Fermi level in CoTe₂ (as given by Shelke et al., 2025).", "known_errors": "Our lab check was on faces of metals, clean and with atoms or small molecules. r²SCAN missed 19 measured shifts of the substrate's own top atoms by 0.07 eV on average, or 20% of their mean size (RPBE by 0.06 eV and PBEsol by 0.06 eV), and by 0.1 at most, and had the right sign in 15 of the 15 of 0.2 eV or more. It missed 34 binding energies by 0.20 eV on average, or 0.05% (RPBE by 0.26 eV and PBEsol by 0.27 eV), and by 0.7 at most. In a change of those from one species or surface to another it missed by 0.29 eV, or 23% of the changes' mean size. That met our own marks. It had no case like this one, with such a species on this sort of substrate, so these values' errors may be larger. The scale of Co is set in a metallic crystal, and carries over to other materials less well. On such scales r²SCAN's binding energies of gases were off from measurements by -0.1 to +0.1 eV for Sn, -1.2 to -0.3 eV for Ti, -1.1 to -0.3 eV for Cr, +0.3 to +0.4 eV for Fe and +0.2 to +0.9 eV for Co (at most 0.3%), and no other element was tested. A distance between such a line and another element's has that error too, and shifts between like compounds should be surer. On the molecules by which we chose the PAW files, r²SCAN's shifts differed on average from those of all-electron PySCF, whose whole core relaxes, by 0.18 eV for Si (7%; 6 molecules; 0.11 eV in the final-state part alone), 0.05 eV for I (1%; 3 molecules; 0.32 eV in the final-state part alone) and 0.04 eV for Co (5%; 2 molecules; 0.17 eV in the final-state part alone). In tests on Al, Cu or Ru, a line moved by 0.02 eV on average and 0.07 at most with the holes twice as far apart, at the same coverage (6 holes, in PBEsol); by 0.01 eV on average and 0.02 at most with a finer k-mesh (6 holes, in PBEsol); by 0.04 eV on average and 0.14 at most with a cutoff of 600 eV and exact projectors (6 holes, in r²SCAN). At the top of a tall species the holes' distance moved one by 0.11 eV. No thicker slab of a metal was tested. No shift of a surface species from a free molecule was checked against measurements, and such a one also has the error of the face's vacuum level. The lines are for this coverage, and include the field of the species in the other cells. In three PBEsol tests outside metals, a quarter of the coverage moved a line by 0.14 to 0.37 eV, or 14 to 27% of the species' change to the vacuum level. A line also depends on its structure: bonds 0.02 Å shorter moved one molecule's Hf 4f by 0.22 eV.", "substrate": {"about": "Its own lines are of a hole in a supercell of 81 atoms of the bulk crystal, at the slab's calculated lattice. The scales' crystals have lattices of their own, so even a pure metal's line can differ a little from the one that sets its scale.", "binding_energy_eV": {"Co 2p3/2": {"r²SCAN": 778.54, "RPBE": 778.61, "PBEsol": 778.59}, "Si 2p3/2": {"r²SCAN": 99.39, "RPBE": 99.5, "PBEsol": 99.58}}, "clean_face's_work_function_eV": {"r²SCAN": 5.29, "RPBE": 5.06, "PBEsol": 5.2}, "work_function_with_the_species_in_r²SCAN_eV": 4.78}, "lines": [{"line": "Si 2p3/2", "atom": "Si1", "which_is": "Si in SiH2, bonded to 2 H, and to Co and 2 Si of the surface", "atoms_like_it_with_itself": 1, "bond_lengths_ang": {"H": [1.48, 1.49], "surface Co": [2.25], "surface Si": [2.52, 2.53]}, "height_over_the_clean_face's_outermost_heavy_atom_ang": 1.6, "binding_energy_eV": {"r²SCAN": 99.42, "RPBE": 99.49, "PBEsol": 99.55}, "shifts": [{"from": "the substrate's own line", "eV": {"r²SCAN": 0.03, "RPBE": 0.0, "PBEsol": -0.03}, "initial-state_part_in_r²SCAN_eV": -0.09, "final-state_part_in_r²SCAN_eV": 0.12}, {"from": "free SiH2I2's Si bonded to 2 H and 2 I", "eV": {"r²SCAN": -3.31, "RPBE": -3.29, "PBEsol": -3.22}, "initial-state_part_in_r²SCAN_eV": -0.49, "final-state_part_in_r²SCAN_eV": -2.82}], "in_r²SCAN": {"bader_charge_without_and_with_the_hole_e": [1.46, 0.39], "species'_gain_of_bader_electrons_with_the_hole": 1.43, "correction_for_the_hole's_images_already_included_eV": 0.0}}, {"line": "I 3d5/2", "atom": "I2", "which_is": "I, bonded to Co and Si of the surface", "atoms_like_it_with_itself": 2, "bond_lengths_ang": {"surface Co": [2.62], "surface Si": [2.76]}, "height_over_the_clean_face's_outermost_heavy_atom_ang": 2.0, "binding_energy_eV": {"r²SCAN": 619.39, "RPBE": 619.46, "PBEsol": 619.49}, "shifts": [{"from": "free SiH2I2's I bonded to Si", "eV": {"r²SCAN": -1.96, "RPBE": -2.07, "PBEsol": -1.96}, "initial-state_part_in_r²SCAN_eV": 1.05, "final-state_part_in_r²SCAN_eV": -3.01}], "in_r²SCAN": {"bader_charge_without_and_with_the_hole_e": [-0.27, 0.06], "species'_gain_of_bader_electrons_with_the_hole": 0.75, "correction_for_the_hole's_images_already_included_eV": -0.01}}, {"line": "Co 2p3/2", "atom": "Co3", "which_is": "surface Co bonded to 7 Si, and to I of the species", "atoms_like_it_with_itself": 2, "bond_lengths_ang": {"Si": "2.24 to 2.37", "species I": [2.62]}, "height_over_the_clean_face's_outermost_heavy_atom_ang": -0.5, "binding_energy_eV": {"r²SCAN": 778.36, "RPBE": 778.42, "PBEsol": 778.42}, "shifts": [{"from": "the substrate's own line", "eV": {"r²SCAN": -0.18, "RPBE": -0.19, "PBEsol": -0.17}, "initial-state_part_in_r²SCAN_eV": -0.06, "final-state_part_in_r²SCAN_eV": -0.12}], "in_r²SCAN": {"bader_charge_without_and_with_the_hole_e": [-0.92, -0.65], "correction_for_the_hole's_images_already_included_eV": 0.0}}, {"line": "Si 2p3/2", "atom": "Si4", "which_is": "surface Si bonded to 3 Co and Si, and to I of the species", "atoms_like_it_with_itself": 2, "bond_lengths_ang": {"Co": [2.22, 2.22, 2.34], "Si": [2.56], "species I": [2.76]}, "height_over_the_clean_face's_outermost_heavy_atom_ang": 0.0, "binding_energy_eV": {"r²SCAN": 99.06, "RPBE": 99.16, "PBEsol": 99.29}, "shifts": [{"from": "the substrate's own line", "eV": {"r²SCAN": -0.33, "RPBE": -0.34, "PBEsol": -0.29}, "initial-state_part_in_r²SCAN_eV": -0.07, "final-state_part_in_r²SCAN_eV": -0.26}], "in_r²SCAN": {"bader_charge_without_and_with_the_hole_e": [0.59, -0.28], "correction_for_the_hole's_images_already_included_eV": 0.0}}, {"line": "Co 2p3/2", "atom": "Co5", "which_is": "surface Co bonded to 7 Si, and to Si of the species", "atoms_like_it_with_itself": 1, "bond_lengths_ang": {"Si": "2.25 to 2.39", "species Si": [2.25]}, "height_over_the_clean_face's_outermost_heavy_atom_ang": -0.5, "binding_energy_eV": {"r²SCAN": 778.55, "RPBE": 778.6, "PBEsol": 778.6}, "shifts": [{"from": "the substrate's own line", "eV": {"r²SCAN": 0.01, "RPBE": 0.0, "PBEsol": 0.0}, "initial-state_part_in_r²SCAN_eV": 0.14, "final-state_part_in_r²SCAN_eV": -0.13}], "in_r²SCAN": {"bader_charge_without_and_with_the_hole_e": [-1.15, -0.82], "correction_for_the_hole's_images_already_included_eV": 0.0}}, {"line": "Si 2p3/2", "atom": "Si6", "which_is": "surface Si bonded to 3 Co and 3 Si, and to Si of the species", "atoms_like_it_with_itself": 2, "bond_lengths_ang": {"Co": [2.21, 2.25, 2.26], "Si": [2.59, 2.59, 2.62], "species Si": [2.52]}, "height_over_the_clean_face's_outermost_heavy_atom_ang": 0.0, "binding_energy_eV": {"r²SCAN": 99.06, "RPBE": 99.18, "PBEsol": 99.29}, "shifts": [{"from": "the substrate's own line", "eV": {"r²SCAN": -0.33, "RPBE": -0.32, "PBEsol": -0.28}, "initial-state_part_in_r²SCAN_eV": -0.14, "final-state_part_in_r²SCAN_eV": -0.19}], "in_r²SCAN": {"bader_charge_without_and_with_the_hole_e": [0.52, -0.47], "correction_for_the_hole's_images_already_included_eV": 0.0}}], "agreement_of_the_functionals": {"shifts_whose_sign_they_agree_on": 5, "shifts_whose_sign_they_disagree_on": 0, "other_shifts_within_0.1_eV_of_zero_in_one_or_more": 2, "their_mean_span": "0.05 eV, or 6% of the shifts' mean size"}, "clean_face's_top_atoms'_binding_energies_in_r²SCAN_eV": ["Si bonded to 3 Co and 3 Si, 0.0 Å deep: 98.54", "Co bonded to 7 Si, 0.7 Å deep: 778.24", "Si bonded to 4 Co and 3 Si, 1.4 Å deep: 99.23", "Si bonded to 4 Co, 2.9 Å deep: 99.33"], "structure": {"about": "In Å, with z along the outward normal. The atoms with lines are numbered, and the rest of the species and the slab's nearest atoms follow.", "cell_ang": [[11.259, 0.0, 0.0], [-5.629, 9.75, 0.0], [0.0, 0.0, 21.0]], "atoms": ["Si1 0.00 0.00 0.00", "I2 -3.59 1.05 0.44", "Co3 -3.76 0.62 -2.14", "Si4 -3.77 2.90 -1.61", "Co5 -0.01 0.64 -2.15", "Si6 1.85 -0.51 -1.63", "H 0.01 1.00 1.10", "H -0.02 -1.35 0.63", "I 3.59 1.06 0.44", "Co 1.86 -2.62 -2.26", "Co -5.64 3.88 -2.28", "Co -1.89 3.88 -2.28", "Si -5.64 -0.54 -1.71", "Si -1.87 -0.51 -1.63", "Co 3.75 0.62 -2.14", "Si -0.01 2.87 -1.63", "Si -1.88 1.70 -3.03", "Si 1.87 1.70 -3.03", "Si -5.64 1.71 -3.02", "Si -3.76 -1.55 -3.06", "Si -3.76 0.63 -4.50", "Si -0.01 0.63 -4.54", "Si -0.01 -1.55 -3.10", "Si -3.76 4.99 -3.10", "Si 3.74 -1.55 -3.06", "Si 3.75 2.89 -1.61", "Si -5.64 6.02 -1.65"]}, "run_times": ["the ground state of a slab in VASP, in PBEsol and then RPBE and then r²SCAN (86 atoms): 882 s on 16 vCPUs (AMD EPYC).", "a core hole of a slab in VASP, in PBEsol and then RPBE and then r²SCAN, 6 runs (86 atoms): 1,280 to 2,103 s each on 16 vCPUs (AMD EPYC, Intel Xeon)."]}